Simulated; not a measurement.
{"formula": "RuRh2Pt6", "space_group": "C2/m", "property": "magnetic ground state among collinear orders", "method": {"name": "r²SCAN", "program": "dft", "known_error": "On metals with no moment on V to Ni or in an f shell in our tests, it told rightly whether a magnet has a net moment or is an antiferromagnet in 4 of 7, gave moments to 7 of 18 that have no magnetic order, and made weak magnets' moments several times too large. Its competing phases and elements may have used any of our builds. Put on one zero, their energies agreed within 0.13 meV per atom in nine of ten, but about one magnetic run in fifty ended in another state."}, "notes": ["The moments are spins alone, and a site's is that within a sphere whose radius is about 0.4 of its atom's shortest bond.", "A label such as Pt1 counts that element's sites, in the structure's order.", "The values with spin–orbit coupling rest on a further run, with no atom moved and the spins started along c. All the others leave it out.", "The magnetic orders were compared without spin–orbit coupling, which is strong on Ru, and can change which is lowest.", "r²SCAN can give a metal moments that are too large, or that the real one lacks, and can choose the wrong order."], "caution": "Some of these results are doubtful; see the notes after them.", "structure": {"cell": {"a": 14.322, "b": 2.757, "c": 8.268, "beta": 125.23}, "sites": [["Ru", "2a", 0, 0, 0], ["Rh", "4i", 0.3366, 0, 0.6725], ["Pt", "4i", 0.0017, 0, 0.3308], ["Pt", "4i", 0.3313, 0, 0.3361], ["Pt", "4i", 0.336, 0, 0.9982]], "relaxed_in": "r²SCAN", "starting_structure": "a calculated one from the Alexandria database"}, "values": {"magnetic_order": "antiferromagnetic", "kind_of_order_is_decided_in_this_method": true, "net_moment_μB_per_formula_unit": 0.0, "site_moments_μB": {"Ru": [1.01, -1.01], "Rh": [0.48, -0.48], "Pt1": [0.17, -0.17], "Pt2": [0.14, -0.14], "Pt3": [0.16, -0.16]}, "with_spin_orbit": {"sizes_of_spin_moments_μB": {"Ru": 0.85, "Rh": 0.34, "Pt": 0.11}}, "without_it_on_the_same_k_points": {"sizes_of_spin_moments_μB": {"Ru": 1.08, "Rh": 0.49, "Pt": 0.17}}, "list_of_orders": [{"order": "the ground state's order (spins opposed in all of the Rh–Rh pairs at 6.75 Å and half of the Ru–Ru pairs at 7.29 Å)", "energy_meV_per_magnetic_atom": -10.0}, {"order": "parallel spins (0.8 μB on Ru)", "energy_meV_per_magnetic_atom": 0}, {"order": "spins opposed in half of the Ru–Ru pairs at 7.29 Å (0.5 μB on Ru and 0.1 μB on Rh)", "energy_meV_per_magnetic_atom": 19.3}]}, "ground_state": {"method": "r²SCAN", "program": "dft", "energy_above_hull_meV_per_atom": 32}, "notes_on_the_results": {"notes": ["By their coarse meshes of k-points, the list's energies can be several meV off.", "Spins are parallel out to 5.51 Å, and opposed in half of the Ru–Ru pairs at 7.29 Å and in half at 8.27 Å.", "This is the lowest state found from 14 collinear starts. The list's distances and energies, per Ru, are from rougher runs with fewer k-points, on the structure relaxed from parallel spins. With the two compared states relaxed and with the full k-points, this state lies 15.8 meV per Ru below parallel spins. The list leaves out further states, from +26 up."]}}